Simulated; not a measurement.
{"formula": "MnTe2", "space_group": "Pa-3", "property": "relaxed structure and ground state", "method": {"name": "RPBE", "program": "dft", "in_general": "The crystal is relaxed with density functional theory in a plane-wave PAW code, using RPBE, a GGA functional, with spin. DFT starts from a learned potential's guess (PET-MAD or PET-OMat) where that lies near the starting structure, and from the starting structure too where the guess goes far. A few collinear magnetic orders are tried wherever a moment survives, and the relaxation keeps the starting symmetry unless such an order lowers it. All this is at 0 K, for perfectly ordered crystals, without zero-point energy, spin–orbit coupling, a Hubbard U or long-range dispersion forces.", "caveats": ["The ground state's runs didn't search the filling of the open d or f shell, so a state of lower energy, perhaps with a gap, may have been missed."]}, "values": {"volume_Å3_per_atom": 28.22, "density_g_per_cm3": 6.08, "formation_energy_eV_per_atom": -0.151, "band_gap_eV": 0.0, "magnetic_order": "antiferromagnetic", "net_spin_moment_μB_per_formula_unit": 0.0, "largest_atomic_spin_moment_μB": 4.18}, "structure": {"cell": {"a": 6.97}, "sites": [["Mn", "4a", 0, 0, 0], ["Te", "8c", 0.3824, 0.3824, 0.3824]], "relaxed_in": "RPBE", "starting_structure": "a measured one from the Crystallography Open Database", "before_relaxation": {"space_group": "Pa-3", "cell": {"a": 6.943}, "sites": [["Mn", "4a", 0, 0, 0], ["Te", "8c", 0.386, 0.386, 0.386]]}}, "measured": ["Measured at an unlisted temperature: a = 6.943 Å (Elliott, Journal of the American Chemical Society, 1937; COD 1011352). Cells that old were often given in kX units, and so may be 0.2% too short. The relaxed volume is 1.2% larger. In the measured cell, the relaxed fractional coordinates put every atom within 0.05 Å of its measured place. One Te atom's nearest Te in the measured crystal lies at 2.74 Å, and in the relaxed one those two lie 2.84 Å apart. Either the calculation or the measurement may be at fault, since published coordinates are often much less sure than the cell."], "notes_on_the_results": {"notes": ["Relaxed MnTe₂: space group Pa-3, 12 atoms in the primitive cell, 28.22 Å³ per atom, 6.08 g/cm³", "Neighbours: Mn has 6 Te at 2.91 Å [MnTe₆ octahedron, angles 85 to 95°]. Te has 1 Te at 2.84 Å and 3 Mn at 2.91 Å.", "DFT ends in this structure both from the starting structure and from a learned potential's guess.", "Formation energy: −0.151 eV per atom, from α-Mn (space group I-43m, taken as ferrimagnetic, unlike the real metal) and trigonal Te (space group P3_121).", "Magnetism: antiferromagnetic, with no net moment. Spins are opposed in 2/3 of the Mn–Mn pairs at 4.93 Å and in none at 6.97 Å. The spins form alternating (100) layers, 3.5 Å apart. The moments within atomic spheres, whose radii are about 0.4 of each atom's shortest bond and so grow with it, are Mn ±4.18 μB.", "This is the lowest state found from 11 collinear starts. On one structure close to the final one, rougher runs with fewer k-points give the states these energies in meV per Mn, by the share of Mn–Mn pairs that are opposed: this order (2/3 at 4.93 Å and none at 6.97 Å), −141; 2/3 at 4.93 Å and 1/3 at 6.97 Å, −138; half at 4.93 Å and all at 6.97 Å, −105; 1/3 at 4.93 Å and 1/3 at 6.97 Å, −80; parallel, 0. With each relaxed and with the full k-points, this state lies 88 meV per Mn below parallel spins.", "This order strains the crystal by up to 0.4% and shifts atoms by up to 0.01 Å, which is averaged out in the structure above. Before that averaging, Mn has 6 Te (2 at 2.89, 2 at 2.91 and 2 at 2.92 Å).", "Band gap (RPBE): none, as the valence and conduction bands overlap, by at least 0.31 eV. The density of states at the Fermi level, averaged over about 0.1 eV, is 0.19 per eV per atom."]}, "run_times": {"this_calculation": ["RPBE single point, 21 runs (12 atoms, spin-polarised): from 6 s to 32 s (both of those: 5×5×5 k-mesh, light settings) on 4 vCPUs (AMD EPYC), summing to 5.7 min.", "RPBE single point, 17 runs (spin-polarised): from 6 s (12 atoms, 5×5×5 k-mesh, light settings) to 34 s (24 atoms, 128 k-points) on 16 vCPUs, summing to 4.0 min.", "RPBE relaxation, 6 runs (spin-polarised): from 8 s (12 atoms, 128 k-points, 5 steps) to 60 s (24 atoms, 24 k-points, 5 steps) on 16 vCPUs, summing to 2.1 min.", "RPBE relaxation (12 atoms, 54 k-points, spin-polarised, 6 steps): 54 s on 4 vCPUs (AMD EPYC).", "RPBE single point with band energies, 3 runs (12 atoms, 250 k-points, spin-polarised): from 17 s (bands at 10 k-points) to 32 s (bands at 211 k-points) on 16 vCPUs (AMD EPYC), summing to 71 s.", "Together these used 2.4 vCPU-hours."]}}